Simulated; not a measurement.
{"formula": "CaCo2Ge2", "space_group": "I4/mmm", "property": "dilute substitutional solute", "of": {"solute": "P"}, "method": {"name": "r²SCAN supercell, relaxed in a fixed cell and corrected for its strain", "program": "dft", "known_error": "In pure non-magnetic metals, plain r²SCAN missed 22 measured heats of solution by 0.13 eV on average and up to 0.5, 32 changes of volume by 0.6 Å³ and up to 3.8, with transition metals' the worst, and 18 bindings with a vacancy by 0.07 eV and up to 0.2, and all three heats at saturation were 0.3 to 0.7 eV too high; no compound was checked; no magnet was checked in this functional."}, "notes": ["One atom of P took the place of one of Ge or Co or Ca in an antiferromagnetic supercell of 80 atoms that repeats every 11.2 Å, and the atoms were relaxed in the fixed cell. Each of three unlike sites was calculated."], "caution": "Some of these results are doubtful; see the notes after them.", "values": {"replaces": "Ge", "heat_of_solution_from_its_element_eV": -1.69, "chemical_potential_of_the_replaced_atom_for_that_heat_from_its_element_eV": -0.48, "heat_of_solution_at_saturation_eV": 0.0, "change_of_volume_Å3_per_solute_atom": -6.4}, "structure": {"cell": {"a": 3.946, "c": 10.279}, "sites": [["Ca", "2a", 0, 0, 0], ["Co", "4d", 0, 0.5, 0.25], ["Ge", "4e", 0, 0, 0.368]], "relaxed_in": "r²SCAN", "starting_structure": "a calculated one from the Materials Project"}, "ground_state": {"method": "r²SCAN", "program": "dft", "energy_above_hull_meV_per_atom": 0, "magnetic_order": "antiferromagnetic", "kind_of_order_is_decided_in_this_method": false}, "notes_on_the_results": {"notes": ["Its heat of solution on Ge is −1.69 eV, counted from black P (space group Cmce; measured enthalpies usually start from red P or else from white P, which lies higher), so dissolving it gives off heat. That is for the growth of the host that favours the solute most, with a chemical potential, counted from the element at 0 K, of −0.48 eV for Ge, in equilibrium with elemental Co and solid CaGe from the Materials Project. The heat would be 1.15 eV on Co and 1.26 eV on Ca, in the growth that favours each. So those differences needn't be site preferences. The P prefers the site of Ge to that of Co by 2.99 eV where the host is grown poorest in Ge, and the site of Ge to that of Co by 2.41 eV where it is poorest in Co or Ca. At saturation the heat on Ge is 0.00 eV, with chemical potentials, counted from the elements at 0 K, of −1.26 eV for P and −0.05 eV for Ge, in equilibrium with solid CaCo₂GeP from OQMD. That heat depends on how stable solid CaCo₂GeP really is, for which only a predicted structure was used. With little or no cost even then, it may dissolve far beyond the dilute limit, or form a compound that isn't listed.", "With the P on Ge, relaxing moves the nearest atoms: 4 Co by 0.08 Å inwards; 1 Ge by 0.01 Å outwards. The P ends 0.10 Å off the site, and as nearest neighbours has 4 Co at 2.19 Å and 1 Ge at 2.83 Å. By the cell's stress and the host's bulk modulus, each atom of P would shrink the crystal by 6.4 Å³, or 40% of a mean atom's volume. The P has next to no moment.", "On Ca the P would change the volume by −4.0 Å³, ends 1.20 Å off the site, and has 4 Co at 2.32 Å and 1 Ge at 2.73 Å.", "With the P on Co, a check fails. It changes the moments of atoms over 5.1 Å away by up to 1.1 μB, so the supercell has left the crystal's magnetic state. That bears only on a much dearer site's figure.", "No site between the atoms was calculated. Each cell was relaxed again after the P had been pushed 0.3 Å off its place, so that no symmetry could hold it. That lowered the cell's energy by 0.17 eV for the lone P on Co and 1.92 eV for the lone P on Ca, and the results above are for those forms. A lower form may still have been missed. Zero-point motion and the entropy of vibrations are left out.", "The remaining notes are on the crystal's structure and ground state.", "The magnetic order is undecided, since the lowest states are too close to rank with confidence. DFT often gives a metal weak moments that the real one lacks, so this one's may not be real."]}, "run_times": {"this_property": ["Choice of a supercell: 4 s on 16 vCPUs (AMD EPYC).", "r²SCAN single point, 7 runs (spin-polarised): from 16 s (10 atoms, 1,176 k-points) to 32 min (80 atoms, 147 k-points) on 16 vCPUs, summing to 59 min.", "r²SCAN single point, 2 runs (80 atoms, 147 k-points, spin-polarised): 23 to 27 min each on 32 vCPUs (Intel Xeon).", "r²SCAN relaxation in a fixed cell, 11 runs (80 atoms, 16 k-points, spin-polarised): from 98 s (4 steps) to 19 min (10 steps) on 16 vCPUs (Intel Xeon), summing to 93 min.", "Together these used 67 vCPU-hours.", "Its runs, timed or not, include those on the perfect crystal, but not any shared ones behind its elements' energies and its competing phases."]}}